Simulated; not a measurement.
{"formula": "KOsH2Cl8", "space_group": "P-1", "property": "Mössbauer parameters", "of": {"nucleus": "189Os"}, "method": {"name": "r²SCAN+rVV10", "program": "dft", "known_error": "These runs use the DFT code's usual PAW data, as the ground state did."}, "notes": ["The parameters are for atoms at rest. Velocities are for the γ ray of 36.2 keV. The coupling is eQVzz, for the ground level's tabulated quadrupole moment Q of +860 mb (Stone, IAEA, INDC(NDS)-0833, 2021).", "The hyperfine field rests on the calculated magnetic order, leaves out its orbital and dipolar parts, which can be as large, and isn't given as a value. It has hardly been tested at this nucleus, and may be several times off.", "The isomer shift is against a source of ¹⁸⁹Ir, from the density at the nucleus by a straight line that is fitted to the measured shifts of 5 sites. So few sites, none of them in an alloy, make the known error itself unsure, and three of them are complex ions, which we calculated in salts of our own choice. We haven't compared this nucleus's calculated couplings with measured ones.", "Spin–orbit coupling is left out, which can move the gradients at and beside Os. In our tests it moved some heavy elements' by next to nothing, and Bi's in Bi₂Se₃ by over half.", "The gradients are those of the magnetic state, whose order, uneven filling of the orbitals or slight distortion can give a site a gradient or an asymmetry that the structure's symmetry forbids.", "The gradient at Os depends on how its open d shell is filled, which spin–orbit coupling, left out here, can change. In our tests on four salts of Fe with nearly degenerate d orbitals, the splittings were mostly 1.6 to 3 times too large.", "Where the asymmetry is near 1, the signs and Vzz's axis say little.", "The remaining notes are on the crystal's structure and ground state.", "Without a U, the gap in r²SCAN+rVV10 of a compound with moments on an open d shell can be several times too narrow.", "With spin–orbit coupling a gap in r²SCAN+rVV10 is usually too narrow, so it needn't be nearer the real one than the gap without.", "The magnetic orders were compared without spin–orbit coupling, which is strong on Os, and can change which is lowest.", "r²SCAN+rVV10 can choose the wrong magnetic order, or give one to a crystal that really has none."], "caution": "The crystal's structure or ground state is in some doubt; see the notes after the results.", "structure": {"cell": {"a": 6.13, "b": 7.307, "c": 6.286, "alpha": 86.89, "beta": 97.17, "gamma": 101.49}, "sites": [["K", "1a", 0, 0, 0], ["Os", "1e", 0.5, 0.5, 0], ["H", "2i", 0.3692, 0.8068, 0.6025], ["Cl", "2i", 0.2026, 0.8955, 0.5595], ["Cl", "2i", 0.1542, 0.4308, 0.8033], ["Cl", "2i", 0.4181, 0.7707, 0.1121], ["Cl", "2i", 0.3528, 0.3361, 0.2939]], "relaxed_in": "r²SCAN+rVV10", "starting_structure": "a calculated one from the Alexandria database"}, "values": {"sites": {"Os": {"isomer_shift_mm_per_s": 0.12, "quadrupole_coupling_mm_per_s": -4.47, "Vzz_1e21_V_per_m2": -6.27, "asymmetry": 0.91, "Vzz_axis": "towards a neighbouring Cl", "contact_hyperfine_field_T": null}}}, "ground_state": {"method": "r²SCAN+rVV10", "program": "dft", "energy_above_hull_meV_per_atom": 12, "magnetic_order": "antiferromagnetic"}, "notes_on_the_results": {"notes": ["At Os the calculation gives a contact hyperfine field of size 72.0 T.", "By Löwdin's projections in the DFT code, Os's d orbitals hold 6.15 electrons, and dxy + dx²−y² − (dxz + dyz)/2 − dz² is −0.02, with z along the axis of Vzz. These counts move charge from anions to cations, so they compare only between sites with like neighbours, and to about 0.03 electron. A positive imbalance makes Vzz more positive, but uneven p orbitals, which aren't counted, often outweigh it.", "The remaining notes are on the crystal's structure and ground state.", "The crystal's relaxation moved far from the starting structure.", "The crystal's strongest bonds, judged by their lengths, formed layers before its relaxation, and now form a three-dimensional network."]}, "run_times": {"this_property": ["r²SCAN+rVV10 single point with electric field gradients (24 atoms, 80 k-points, spin-polarised): 49 s on 16 vCPUs (Intel Xeon).", "r²SCAN+rVV10 single point (24 atoms, 80 k-points, spin-polarised): 42 s on 16 vCPUs (AMD EPYC).", "Together these used 24 vCPU-minutes."]}}